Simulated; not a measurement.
{"formula": "AgCrSnS4", "space_group": "Imma", "property": "Bader charges", "method": {"name": "r²SCAN, with Bader's analysis of the density", "program": "our DFT code", "known_error": "In our tests on over 100 crystals, our DFT code's and VASP's mean charges of an element differed by 0.01 e in the median, and by about 0.3 e at most, in perchlorates, where our DFT code's match a calculation with all the electrons."}, "notes": ["A Bader charge is not an oxidation state: in a salt it's usually smaller, and in an alloy it also counts how the atoms share the space.", "Our own script averages the atoms' charges, and gives any maximum of the density on a bond between two like atoms of a non-metal or metalloid to those atoms.", "The values leave out spin–orbit coupling.", "The remaining notes are on the crystal's structure and ground state.", "r²SCAN can choose the wrong magnetic order, or give one to a crystal that really has none."], "caution": "The crystal's structure or ground state is in some doubt; see the notes after the results.", "values": {"mean_charges_e": {"Ag": 0.46, "Cr": 1.43, "Sn": 1.68, "S": -0.89}, "mean_basin_volumes_Å3": {"Ag": 21.7, "Cr": 10.0, "Sn": 14.9, "S": 24.3}}, "structure": {"cell": {"a": 7.307, "b": 7.547, "c": 10.439}, "sites": [["Ag", "4e", 0, 0.25, 0.6419], ["Cr", "4c", 0.25, 0.25, 0.25], ["Sn", "4a", 0, 0, 0], ["S", "8h", 0, 0.0354, 0.2434], ["S", "8i", 0.2403, 0.25, 0.0166]], "relaxed_in": "r²SCAN", "starting_structure": "a calculated one from the Materials Project"}, "ground_state": {"method": "r²SCAN", "program": "our DFT code", "energy_above_hull_meV_per_atom": 0, "magnetic_order": "antiferromagnetic"}, "notes_on_the_results": {"notes": ["The remaining notes are on the crystal's structure and ground state.", "Without a U, the gap in r²SCAN of a compound with moments on an open d shell can be several times too narrow."]}, "run_times": {"this_property": ["Our DFT code, r²SCAN single point with Bader charges (28 atoms, 72 k-points, spin-polarised): 41 s on 16 vCPUs (AMD EPYC)."]}}